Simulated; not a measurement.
{"formula": "K4Y3NpS8", "space_group": "R-3m", "property": "Mössbauer parameters", "of": {"nucleus": "237Np"}, "method": {"name": "r²SCAN+rVV10", "program": "dft", "known_error": "In our tests its isomer shifts missed 6 measured ones by 6 mm/s on average, of a range of 92."}, "notes": ["The parameters are for atoms at rest. They are calculated with harder PAW data than usual. Velocities are for the γ ray of 59.54 keV. The coupling is eQVzz, for the ground level's tabulated quadrupole moment Q of +3886 mb (Stone, IAEA, INDC(NDS)-0833, 2021).", "The isomer shift is against NpAl₂, from the density at the nucleus by a straight line that is fitted to the measured shifts of 6 sites. So few sites, of which only one is in a metal, make the known error itself unsure. The one of Np(VI) was missed by 16 mm/s when it was left out of the fit. We haven't compared this nucleus's calculated couplings with measured ones.", "Spin–orbit coupling is left out, which can move the gradients at and beside Np. In our tests it moved some heavy elements' by next to nothing, and Bi's in Bi₂Se₃ by over half.", "The gradients are those of the magnetic state, whose order, uneven filling of the orbitals or slight distortion can give a site a gradient or an asymmetry that the structure's symmetry forbids.", "The remaining notes are on the crystal's structure and ground state.", "A partly filled 5f shell has several states in r²SCAN, and a calculation can end in one that is up to 0.1 eV per atom above the lowest, with another gap and another ranking of the magnetic orders.", "The ground state's moments on neptunium are the spins alone, without the orbital moments that spin–orbit coupling brings. The real moments on neptunium, and their order, may be quite different, or they may vanish.", "r²SCAN puts the filled 5f levels of neptunium too high and the empty ones too low, so the real gap may be much wider than r²SCAN's.", "With spin–orbit coupling a gap in r²SCAN+rVV10 is usually too narrow, so it needn't be nearer the real one than the gap without.", "r²SCAN+rVV10 can choose the wrong magnetic order, or give one to a crystal that really has none."], "caution": "The crystal's structure or ground state is in some doubt; see the notes after the results.", "values": {"sites": {"Np": {"isomer_shift_mm_per_s": 20, "quadrupole_coupling_mm_per_s": null}}}, "structure": {"cell": {"a": 8.116, "c": 21.784}, "sites": [["K", "3a", 0, 0, 0], ["K", "9e", 0.5, 0, 0], ["Y", "9d", 0.5, 0, 0.5], ["Np", "3b", 0, 0, 0.5], ["S", "6c", 0, 0, 0.2347], ["S", "18h", 0.1638, 0.8362, 0.0982]], "relaxed_in": "r²SCAN+rVV10", "starting_structure": "a calculated one from the Alexandria database"}, "ground_state": {"method": "r²SCAN+rVV10", "program": "dft", "energy_above_hull_meV_per_atom": 2, "magnetic_order": "ferromagnetic", "kind_of_order_is_decided_in_this_method": false}, "notes_on_the_results": {"notes": ["At Np the calculation gives a quadrupole coupling eQVzz of +32.86 mm/s, from Vzz = +16.8 along c and η = 0, with Vzz in 10²¹ V/m².", "No quadrupole coupling is given as a value, since the f shell may be partly filled, and this calculation can't be relied on for which of its orbitals are filled.", "No hyperfine field is given, since at Np it usually comes mostly from the 5f electrons' orbital moment, which needs spin–orbit coupling.", "The remaining notes are on the crystal's structure and ground state.", "The magnetic order is undecided, since the lowest states are too close to rank with confidence.", "The gap depends on the order: in r²SCAN+rVV10 and on the same k-points, another state, with opposed spins and no net moment, has a gap that is 0.09 eV wider."]}, "run_times": {"this_property": ["r²SCAN+rVV10 single point with electric field gradients (16 atoms, 256 k-points, spin-polarised, 800 eV cutoff): 4.6 min on 16 vCPUs (Intel Xeon)."]}}